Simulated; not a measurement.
{"step": "cyclo[C(CF3)CHC(CF3)OSiHO]* → cyclo[C(CF3)CHC(CF3)OSiO]* + H*", "face": "Rh(111)", "about": "Part of a network of reactions for the thermal atomic layer deposition of Rh on itself. The slab was cut from the crystal at rev-vdW-DF2's lattice (a = 3.811 Å), and is 6.6 Å thick, with its lowest 50% of atoms held. In rev-vdW-DF2's tests of this slab with Cl, CO and an adatom, a finer k-mesh than the energies' moved an energy of adsorption by up to 0.01 eV (0.6%), a wider cell (where the site was the same) by 0.04 eV (2.1%), and more held layers by 0.06 eV (3.0%), where the percentages are of those energies' mean size. The clean slab has no moment in rev-vdW-DF2, but r²SCAN+rVV10 has a magnetic state that is 3 meV an atom lower, which isn't used.", "method": "Plane-wave PAW DFT in our DFT code. rev-vdW-DF2 made the structures and vibrations, from starts that learned potentials proposed, and r²SCAN+rVV10, optB88-vdW and RPBE are single points on those structures. optB88-vdW is close kin to rev-vdW-DF2, so their agreement shows little, and RPBE has no dispersion, so it binds large fragments too weakly. A star marks what is adsorbed. Each fragment is alone in its cell on a clean face, where a film that grows is crowded and rough. Energies are electronic, with no zero-point energy unless they say so. The slab is Rh100, with its lowest 50 atoms held, in a cell of 1.57 nm² by 25 Å, with a dipole correction. Its k-mesh is 2×2 shifted for structures and 3×3 for energies, which are extrapolated from a Gaussian smearing of 0.2 eV. Each energy had a search for lower electronic states. rev-vdW-DF2's also tested for a magnet, and the other methods have spin only where it found one. Wavenumbers are with the slab held still, so by the reduced mass the stretch of a bond to one of its atoms is too low, by up to about half where that atom is much the lighter. Reactants and products are each at their lowest found, and apart, from runs that aren't among those timed here. Atoms count as bonded within 1.22 times the sum of their covalent radii plus 0.1 Å, and hollows of different stacking aren't told apart.", "search": "The learned potential PET-MAD began 18 scans and 40 guesses with the bonds half made, and refined the lowest, which it also tried at 24 other places. Another learned potential climbed from 32 copies of the lowest tops. DFT tried 2 of the lowest paths, and a lower one may exist. Moves between sites and conformers are taken to be faster than the step. One calculator jumped between all these structures, which is the likely cause of any warning on its trajectory's energy.", "known_errors": ["Against 15 barriers of small molecules on Ru, Rh, Ir and NiAl, derived from measurements (three are those of functionals that match molecular beams, one of them RPBE), the mean absolute error was 0.41 eV (46% of the mean size) in rev-vdW-DF2, 0.50 (55%) in r²SCAN+rVV10, 0.35 (39%) in optB88-vdW and 0.16 (18%) in RPBE. On average rev-vdW-DF2 put the 7 from the gas 0.56 eV (77%) too low, the 5 splittings on the surface 0.29 eV (31%) too low and the 3 recombinations 0.28 eV (22%) too high. In rev-vdW-DF2, 29 differences between them of over 0.2 eV (0.87 on average) were 58% off, and 86% had the right sign. So rev-vdW-DF2 missed our pass mark (0.2 eV and 25%, with differences under 50% off and 85% right in sign). RPBE met it. Trends between faces are barely tested. No measured case had a halogen, a precursor or a large ligand, or was on Mo or a silicide.", "A random 162 steps were searched again on PET-MAD alone, about three times as hard and from another seed. In rev-vdW-DF2 its top was over 0.1 eV lower (about 14% of a typical barrier) in 24, and that much higher in 11. Only 10 of the lower ones were converged saddles that lead to the products, and those were at most 0.5 eV lower.", "As a test of the program alone, VASP made r²SCAN+rVV10 single points on the same structures for 1099 steps of smaller fragments without spin. Its barriers differed from our DFT code's by a mean 0.004 eV (0.6% of their mean size), and by at most 0.03."], "outcome": "The top is a saddle that was converged on DFT's forces, with a negative curvature along its mode. DFT relaxations from its two sides gave the structures before and after it. Those could stop at 0.05 eV/Å, so either may be a shelf and no true minimum.", "top_above_the_reactants_eV": {"rev-vdW-DF2": 0.38, "r²SCAN+rVV10": 0.4, "optB88-vdW": 0.42, "RPBE": 0.06, "range": "0.36 eV, 114% of their mean size (0.04 eV without RPBE)"}, "reaction_energy_eV": {"rev-vdW-DF2": 0.17, "r²SCAN+rVV10": 0.2, "optB88-vdW": 0.22, "RPBE": -0.09, "range": "0.31 eV, 182% of their mean size (0.05 eV without RPBE)", "signs": "differ, but only by RPBE's"}, "rates": {"about": "By transition-state theory, at kT/h over the highest in free energy of the top and the two sides, with no tunnelling, diffusion or count of equivalent paths. Where two fragments meet, a constant is per site, and is to be multiplied by both coverages. The adsorbate's atoms vibrate harmonically on a rigid slab, with imaginary modes and those under 50 cm⁻¹ raised to that, which understates the entropy of what is loosely bound.", "°C": [200, 300, 400], "forward": {"rev-vdW-DF2_zero_point_change_to_the_top_eV": -0.07, "rev-vdW-DF2_prefactor_over_the_top_at_300_°C_per_s": "2.4e+13", "log10_rate_constant_per_s": {"rev-vdW-DF2": [10.0, 10.7, 11.1], "r²SCAN+rVV10": [9.8, 10.5, 11.0], "optB88-vdW": [9.6, 10.3, 10.9], "RPBE": [13.0, 13.1, 13.1], "range": [3.4, 2.8, 2.2], "range_without_RPBE": [0.4, 0.4, 0.2]}}, "backward": {"rev-vdW-DF2_zero_point_change_to_the_top_eV": -0.02, "rev-vdW-DF2_prefactor_over_the_top_at_300_°C_per_s": "1.3e+13", "log10_rate_constant_per_s": {"rev-vdW-DF2": [11.0, 11.4, 11.7], "r²SCAN+rVV10": [11.2, 11.6, 11.9], "optB88-vdW": [11.1, 11.5, 11.8], "RPBE": [11.2, 11.5, 11.7], "range": [0.2, 0.2, 0.2], "range_without_RPBE": [0.2, 0.2, 0.2]}}}, "in_rev-vdW-DF2": {"apart": {"cyclo[C(CF3)CHC(CF3)OSiHO]*": "C to 1 Rh (×3); Si to 1 Rh", "cyclo[C(CF3)CHC(CF3)OSiO]*": "C to 1 Rh; O to 1 Rh; Si to 3 Rh", "H*": "H to 3 Rh"}, "along_the_path": {"before": {"eV_against_the_top_on_the_structures_mesh": -0.02, "parting_Si14–H15_Å": 1.77, "bonded": "C to 1 Rh; Si to 3 Rh; H to 1 Rh; O to 1 Rh"}, "top": {"eV_against_the_top_on_the_structures_mesh": 0.0, "parting_Si14–H15_Å": 2.12, "bonded": "C to 1 Rh; Si to 3 Rh; H to 1 Rh; O to 1 Rh"}, "after": {"eV_against_the_top_on_the_structures_mesh": -0.24, "parting_Si14–H15_Å": 3.2, "bonded": "C to 1 Rh; Si to 3 Rh; H to 3 Rh; O to 1 Rh"}}, "at_the_top": {"bonds_to_the_slab_Å": {"C5–Rh(s)": [2.14], "Si14–Rh(s)": [2.26, 2.26, 2.7], "H15–Rh(s)": [1.61], "O16–Rh(s)": [2.29]}, "own_bonds_Å": {"F1–C2": 1.35, "C2–F3": 1.37, "C2–F4": 1.35, "C2–C5": 1.54, "C5–C6": 1.49, "C6–C8": 1.35, "C8–C9": 1.51, "C9–F10": 1.35, "C9–F11": 1.36, "C9–F12": 1.35, "C8–O13": 1.37, "O13–Si14": 1.69, "C5–O16": 1.45, "Si14–O16": 1.74}, "bader_charge_e": 0.31, "bader_charges_e": {"F1": -0.62, "C2": 1.73, "F3": -0.64, "F4": -0.64, "C5": 0.36, "C6": -0.01, "C8": 0.53, "C9": 1.76, "F10": -0.63, "F11": -0.63, "F12": -0.61, "O13": -1.31, "Si14": 2.22, "O16": -1.21}, "work_function_eV": {"clean": 5.42, "with_it": 5.6}, "d_band_centre_of_the_bonded_atoms_when_clean_eV": -1.77, "largest_move_of_a_slab_atom_Å": 0.25, "wavenumbers_cm-1": "310i 30 39 41 60 64 75 106 136 154 174 212 241 259 270 280 320 345 358 382 414 444 489 507 540 549 604 643 661 703 732 748 780 815 843 923 1009 1049 1069 1090 1102 1128 1174 1248 1292 1582 1863 3115", "structure_Å": "F1 0.00 0.00 4.36; C2 -0.06 -0.43 3.08; F3 1.21 -0.33 2.60; F4 -0.38 -1.74 3.11; C5 -1.08 0.38 2.27; C6 -2.40 0.33 2.95; H7 -2.80 -0.66 3.16; C8 -3.07 1.41 3.41; C9 -4.40 1.30 4.12; F10 -4.74 0.02 4.37; F11 -5.39 1.85 3.37; F12 -4.37 1.97 5.30; O13 -2.72 2.72 3.19; Si14 -1.79 2.86 1.79; H15 -1.05 4.84 1.78; O16 -0.54 1.73 2.21; Rh(s) -1.32 -0.27 0.24; Rh(s) -2.76 2.00 -0.07; Rh(s) 0.06 2.02 0.02; Rh(s) -1.31 4.44 0.24"}}, "notes": ["Whatever has over nine atoms other than H is in a wider cell than the rest. Each energy is taken against its own cell's clean slab."], "run_times": ["a search for a fragment's poses with the learned potential PET-MAD (116 atoms): 1,329 s on 16 vCPUs (Intel Xeon).", "a search for a step's saddles with the learned potential PET-MAD (116 atoms): 1,139 s on 16 vCPUs (Intel Xeon).", "rev-vdW-DF2 search for a saddle and its ends in our DFT code, with the learned potential PET-MAD choosing the steps (116 atoms): 1,478 s on 16 vCPUs (Intel Xeon).", "rev-vdW-DF2 relaxation of a slab in our DFT code (100 atoms): 59 s on 16 vCPUs (AMD EPYC).", "rev-vdW-DF2 single point on a slab in our DFT code, with a search for lower electronic states, 3 runs (100 to 116 atoms): 37 to 2,043 s each on 16 vCPUs (AMD EPYC, Intel Xeon).", "r²SCAN+rVV10 single point on a slab in our DFT code, with a search for lower electronic states, 2 runs (100 to 116 atoms): 352 to 647 s each on 16 vCPUs (AMD EPYC).", "optB88-vdW single point on a slab in our DFT code, with a search for lower electronic states, 2 runs (100 to 116 atoms): 75 to 258 s each on 16 vCPUs (AMD EPYC, Intel Xeon).", "RPBE single point on a slab in our DFT code, with a search for lower electronic states, 2 runs (100 to 116 atoms): 57 to 322 s each on 16 vCPUs (AMD EPYC, Intel Xeon).", "searches for saddles and their ends with a learned potential, and not DFT (116 atoms): 7 s on one shared H100.", "rev-vdW-DF2 force constants of an adsorbate by finite differences in our DFT code, 3 runs (116 atoms): 1,753 to 2,468 s each on 16 vCPUs (AMD EPYC, Intel Xeon)."]}